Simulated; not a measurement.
{"formula": "BiMnO3", "space_group": "Pnma", "property": "infrared spectrum", "method": {"name": "r²SCAN+U (U = 1.7 eV on Mn), from the harmonic vibrations at Γ and the Born charges, with those charges from Berry phases, and with the electronic permittivity in HSE06", "program": "dft", "known_error": "In our tests of r²SCAN on 200 measured infrared and Raman lines of 41 crystals, half of the frequencies were within 1.6% and nine in ten within 7%, soft ones worst, but no intensity was compared with a measurement; none of those tests was on a magnet."}, "notes": ["In our tests HSE06's electronic permittivity was 5% below the measured one in MnO, and 7 to 25% below PBEsol+U's in four oxides.", "By symmetry, the optical modes are 7Ag + 5B1g + 7B2g + 5B3g, seen in Raman spectra alone; 9B1u + 7B2u + 9B3u, seen in infrared spectra alone; and 8Au, seen in neither.", "Only a few kinds of bond are examined in naming a mode's motion, so it may also stretch others.", "The lines are at their harmonic, transverse frequencies. Stability away from Γ wasn't calculated. Intensities are areas, averaged over directions and for a mole of the formula as it's written. A relative one has the largest as 100, and is null where symmetry forbids the line. Brackets give the direction of the field that is absorbed. Only the main shares of the kinetic energy are given.", "The values leave out spin–orbit coupling.", "The remaining notes are on the crystal's structure and ground state.", "In our tests on oxides, the gap in r²SCAN with a U missed measured ones by 0.5 eV on average, and was about as often too wide as too narrow.", "r²SCAN+U can choose the wrong magnetic order, or give one to a crystal that really has none."], "caution": "Some of these results are doubtful; see the notes after them.", "structure": {"cell": {"a": 5.671, "b": 7.669, "c": 5.569}, "sites": [["Bi", "4c", 0.0389, 0.25, 0.4972], ["Mn", "4a", 0, 0, 0], ["O", "4c", 0.4715, 0.25, 0.6014], ["O", "8d", 0.2116, 0.5457, 0.6713]], "relaxed_in": "r²SCAN+U (U = 1.7 eV on Mn)", "starting_structure": "a calculated one from the Materials Project"}, "values": {"infrared_active_lines": 25, "strongest_line_cm-1": 299, "its_intensity_km_per_mol": 716, "total_intensity_km_per_mol": 5710, "highest_polar_longitudinal_frequency_cm-1": 661, "lines": [{"frequency_cm-1": 59, "symmetry": "Au", "relative_intensity": null, "raman_active": false, "kinetic_energy": "Bi 99%"}, {"frequency_cm-1": 67, "symmetry": "B2u (∥ b)", "relative_intensity": 79, "raman_active": false, "kinetic_energy": "O 52%, Bi 28%, Mn 20%"}, {"frequency_cm-1": 68, "symmetry": "B3g", "relative_intensity": null, "raman_active": true, "kinetic_energy": "Bi 86%"}, {"frequency_cm-1": 72, "symmetry": "Ag", "relative_intensity": null, "raman_active": true, "kinetic_energy": "Bi 99%"}, {"frequency_cm-1": 75, "symmetry": "B2g", "relative_intensity": null, "raman_active": true, "kinetic_energy": "Bi 99%"}, {"frequency_cm-1": 76, "symmetry": "B1u (∥ c)", "relative_intensity": 0, "raman_active": false, "kinetic_energy": "Bi 86%"}, {"frequency_cm-1": 80, "symmetry": "B3u (∥ a)", "relative_intensity": 4, "raman_active": false, "kinetic_energy": "Bi 82%"}, {"frequency_cm-1": 97, "symmetry": "B2g", "relative_intensity": null, "raman_active": true, "kinetic_energy": "Bi 98%"}, {"frequency_cm-1": 100, "symmetry": "Ag", "relative_intensity": null, "raman_active": true, "kinetic_energy": "Bi 94%"}, {"frequency_cm-1": 116, "symmetry": "B1u (∥ c)", "relative_intensity": 66, "raman_active": false, "kinetic_energy": "O 51%, Bi 28%, Mn 21%"}, {"frequency_cm-1": 123, "symmetry": "B3u (∥ a)", "relative_intensity": 75, "raman_active": false, "kinetic_energy": "O 39%, Mn 32%, Bi 29%"}, {"frequency_cm-1": 132, "symmetry": "B1g", "relative_intensity": null, "raman_active": true, "kinetic_energy": "Bi 94%"}, {"frequency_cm-1": 145, "symmetry": "Au", "relative_intensity": null, "raman_active": false, "kinetic_energy": "Mn 50%, O 50%"}, {"frequency_cm-1": 170, "symmetry": "B1g", "relative_intensity": null, "raman_active": true, "kinetic_energy": "O 97%"}, {"frequency_cm-1": 184, "symmetry": "B2u (∥ b)", "relative_intensity": 0, "raman_active": false, "kinetic_energy": "Mn 85%"}, {"frequency_cm-1": 189, "symmetry": "Au", "relative_intensity": null, "raman_active": false, "kinetic_energy": "Mn 70%, O 30%"}, {"frequency_cm-1": 211, "symmetry": "Ag", "relative_intensity": null, "raman_active": true, "kinetic_energy": "O 95%"}, {"frequency_cm-1": 222, "symmetry": "B1u (∥ c)", "relative_intensity": 0, "raman_active": false, "kinetic_energy": "O 69%, Mn 28%"}, {"frequency_cm-1": 222, "symmetry": "B3u (∥ a)", "relative_intensity": 12, "raman_active": false, "kinetic_energy": "Mn 48%, O 41%"}, {"frequency_cm-1": 236, "symmetry": "B3g", "relative_intensity": null, "raman_active": true, "kinetic_energy": "O 86%"}, {"frequency_cm-1": 242, "symmetry": "B2g", "relative_intensity": null, "raman_active": true, "kinetic_energy": "O 100%"}, {"frequency_cm-1": 243, "symmetry": "B2u (∥ b)", "relative_intensity": 0, "raman_active": false, "kinetic_energy": "Mn 73%, O 26%", "motion": "stretches Mn–O"}, {"frequency_cm-1": 252, "symmetry": "B1u (∥ c)", "relative_intensity": 52, "raman_active": false, "kinetic_energy": "Mn 60%, O 35%"}, {"frequency_cm-1": 254, "symmetry": "B3g", "relative_intensity": null, "raman_active": true, "kinetic_energy": "O 100%", "motion": "stretches Mn–O"}, {"frequency_cm-1": 255, "symmetry": "Au", "relative_intensity": null, "raman_active": false, "kinetic_energy": "O 51%, Mn 49%"}, {"frequency_cm-1": 265, "symmetry": "B3u (∥ a)", "relative_intensity": 40, "raman_active": false, "kinetic_energy": "Mn 61%, O 34%"}, {"frequency_cm-1": 269, "symmetry": "Au", "relative_intensity": null, "raman_active": false, "kinetic_energy": "Mn 59%, O 41%", "motion": "stretches Mn–O"}, {"frequency_cm-1": 272, "symmetry": "B1u (∥ c)", "relative_intensity": 4, "raman_active": false, "kinetic_energy": "O 53%, Mn 40%"}, {"frequency_cm-1": 275, "symmetry": "Ag", "relative_intensity": null, "raman_active": true, "kinetic_energy": "O 100%"}, {"frequency_cm-1": 287, "symmetry": "B2u (∥ b)", "relative_intensity": 60, "raman_active": false, "kinetic_energy": "Mn 51%, O 47%"}, {"frequency_cm-1": 289, "symmetry": "B1g", "relative_intensity": null, "raman_active": true, "kinetic_energy": "O 99%"}, {"frequency_cm-1": 299, "symmetry": "B3u (∥ a)", "relative_intensity": 100, "raman_active": false, "kinetic_energy": "Mn 52%, O 47%"}, {"frequency_cm-1": 307, "symmetry": "Ag", "relative_intensity": null, "raman_active": true, "kinetic_energy": "O 98%"}, {"frequency_cm-1": 324, "symmetry": "B2g", "relative_intensity": null, "raman_active": true, "kinetic_energy": "O 99%"}, {"frequency_cm-1": 330, "symmetry": "Au", "relative_intensity": null, "raman_active": false, "kinetic_energy": "O 65%, Mn 35%"}, {"frequency_cm-1": 331, "symmetry": "B3u (∥ a)", "relative_intensity": 2, "raman_active": false, "kinetic_energy": "O 76%, Mn 21%"}, {"frequency_cm-1": 344, "symmetry": "B1u (∥ c)", "relative_intensity": 0, "raman_active": false, "kinetic_energy": "Mn 64%, O 35%"}, {"frequency_cm-1": 346, "symmetry": "B2g", "relative_intensity": null, "raman_active": true, "kinetic_energy": "O 99%"}, {"frequency_cm-1": 378, "symmetry": "B2u (∥ b)", "relative_intensity": 63, "raman_active": false, "kinetic_energy": "O 85%"}, {"frequency_cm-1": 379, "symmetry": "Ag", "relative_intensity": null, "raman_active": true, "kinetic_energy": "O 100%"}, {"frequency_cm-1": 380, "symmetry": "B3u (∥ a)", "relative_intensity": 0, "raman_active": false, "kinetic_energy": "O 94%"}, {"frequency_cm-1": 385, "symmetry": "B3g", "relative_intensity": null, "raman_active": true, "kinetic_energy": "O 100%"}, {"frequency_cm-1": 398, "symmetry": "B1u (∥ c)", "relative_intensity": 60, "raman_active": false, "kinetic_energy": "O 70%, Mn 29%"}, {"frequency_cm-1": 435, "symmetry": "B1g", "relative_intensity": null, "raman_active": true, "kinetic_energy": "O 100%", "motion": "stretches Mn–O"}, {"frequency_cm-1": 435, "symmetry": "B1u (∥ c)", "relative_intensity": 0, "raman_active": false, "kinetic_energy": "O 80%, Mn 17%"}, {"frequency_cm-1": 447, "symmetry": "B2g", "relative_intensity": null, "raman_active": true, "kinetic_energy": "O 100%"}, {"frequency_cm-1": 461, "symmetry": "Ag", "relative_intensity": null, "raman_active": true, "kinetic_energy": "O 100%", "motion": "stretches Mn–O"}, {"frequency_cm-1": 470, "symmetry": "B3u (∥ a)", "relative_intensity": 11, "raman_active": false, "kinetic_energy": "O 71%, Mn 27%", "motion": "stretches Mn–O"}, {"frequency_cm-1": 482, "symmetry": "Au", "relative_intensity": null, "raman_active": false, "kinetic_energy": "O 78%, Mn 22%", "motion": "stretches Mn–O"}, {"frequency_cm-1": 487, "symmetry": "B2u (∥ b)", "relative_intensity": 1, "raman_active": false, "kinetic_energy": "O 73%, Mn 26%", "motion": "stretches Mn–O"}, {"frequency_cm-1": 510, "symmetry": "B1u (∥ c)", "relative_intensity": 28, "raman_active": false, "kinetic_energy": "O 89%", "motion": "stretches Mn–O"}, {"frequency_cm-1": 515, "symmetry": "Au", "relative_intensity": null, "raman_active": false, "kinetic_energy": "O 85%", "motion": "stretches Mn–O"}, {"frequency_cm-1": 520, "symmetry": "B2u (∥ b)", "relative_intensity": 48, "raman_active": false, "kinetic_energy": "O 87%", "motion": "stretches Mn–O"}, {"frequency_cm-1": 526, "symmetry": "B2g", "relative_intensity": null, "raman_active": true, "kinetic_energy": "O 100%", "motion": "stretches Mn–O"}, {"frequency_cm-1": 527, "symmetry": "B3g", "relative_intensity": null, "raman_active": true, "kinetic_energy": "O 100%", "motion": "stretches Mn–O"}, {"frequency_cm-1": 529, "symmetry": "B3u (∥ a)", "relative_intensity": 92, "raman_active": false, "kinetic_energy": "O 77%, Mn 23%", "motion": "stretches Mn–O"}, {"frequency_cm-1": 540, "symmetry": "B1g", "relative_intensity": null, "raman_active": true, "kinetic_energy": "O 98%", "motion": "stretches Mn–O"}]}, "ground_state": {"method": "r²SCAN+U", "program": "dft", "energy_above_hull_meV_per_atom": 32, "magnetic_order": "ferromagnetic"}, "notes_on_the_results": {"notes": ["Those differ slightly, which adds to the error of any difference between the runs, and can by itself fail a check.", "The second strongest line, at 529 cm⁻¹, is 92% as strong as the strongest, so a small error could make them change places.", "The Born charges, as means over directions and each element's atoms, are 5.10 for Bi, 3.40 for Mn and −2.83 for O. A line's dipole needn't follow from the mean Born charges, since their principal values run from 2.53 to 4.40 for Mn and from −3.79 to −1.69 for O.", "The remaining notes are on the crystal's structure and ground state.", "Another structure of this formula, one from the Materials Project in space group C2/c, lies 11 meV per atom below the crystal."]}, "run_times": {"this_property": ["r²SCAN+U finite-difference Γ-point phonons with their ground state (20 atoms, 150 k-points, spin-polarised): 7.4 min on 16 vCPUs (AMD EPYC).", "r²SCAN+U single point with Berry-phase polarisation, 18 runs (20 atoms, 245 k-points, spin-polarised): 16 to 79 s each on 16 vCPUs (AMD EPYC), summing to 15 min.", "HSE06 single point (20 atoms, 36 k-points, spin-polarised): 4.3 min on 16 vCPUs (AMD EPYC).", "HSE06 DFPT permittivity and Born charges with their ground state (20 atoms, 36 k-points, further k-points of its own for the field's response, spin-polarised): 6.3 min on 32 vCPUs (AMD EPYC).", "r²SCAN+U finite-difference Γ-point phonons with their ground state (20 atoms, 640 k-points, spin-polarised): 56 min on 16 vCPUs (AMD EPYC).", "Together these used 26 vCPU-hours."]}}